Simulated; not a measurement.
{"formula": "SrSn2Br6·5H2O", "space_group": "C2/c", "property": "band gap under pressure", "method": {"name": "r²SCAN+rVV10, from cells of slightly less and more volume with the shape and atoms relaxed, at 0 K", "program": "dft", "known_error": "In our tests of r²SCAN on nine mostly stiff crystals without moments, the gap's dE/d ln V was on average 1.0 eV from the measured one and its dE/dP 7 meV per GPa, though a soft crystal's error per GPa can be many times that."}, "notes": ["Its molecules, chains or layers are only weakly bound to one another, so the modulus, and any slope per GPa, is rough.", "The slopes leave out spin–orbit coupling, which can change them.", "The remaining notes are on the crystal's structure and ground state.", "The gap in r²SCAN+rVV10 is typically 20 to 30% too narrow, by our tests."], "caution": "Some of these results are doubtful; see the notes after them.", "values": {"gap_slope_with_pressure_meV_per_GPa": -68.8, "gap_slope_with_log_volume_eV": 1.3, "least_direct_gap_slope_with_log_volume_eV": 0.78, "hydrostatic_bulk_modulus_GPa": 18.8}, "structure": {"cell": {"a": 14.972, "b": 12.216, "c": 9.267, "beta": 111.25}, "sites": [["Sr", "4e", 0, 0.017, 0.25], ["Sn", "8f", 0.1306, 0.39, 0.9599], ["O", "4e", 0, 0.2215, 0.25], ["O", "8f", 0.0709, 0.0877, 0.5512], ["O", "8f", 0.1766, 0.0807, 0.3184], ["H", "8f", 0.0515, 0.1642, 0.5468], ["H", "8f", 0.0543, 0.2702, 0.2678], ["H", "8f", 0.1405, 0.0926, 0.5851], ["H", "8f", 0.1943, 0.1566, 0.3126], ["H", "8f", 0.2183, 0.0395, 0.2793], ["Br", "8f", 0.0634, 0.3647, 0.5905], ["Br", "8f", 0.1409, 0.1656, 0.953], ["Br", "8f", 0.1924, 0.3673, 0.2866]], "relaxed_in": "r²SCAN+rVV10", "starting_structure": "a calculated one from the Materials Project"}, "ground_state": {"method": "r²SCAN+rVV10", "program": "dft", "energy_above_hull_meV_per_atom": 8, "band_gap_eV": 3.54, "band_gap_with_spin_orbit_eV": 3.47, "magnetic_order": "none"}, "notes_on_the_results": {"notes": ["With 2% less and more volume (steps of 0.02 in ln V), and the shape and atoms relaxed, the pressure changes by +0.40 and −0.35 GPa, which is a bulk modulus of 18.8 GPa. Each 1% of volume changes a by 0.34%, b by 0.31% and c by 0.34%, and the angles too.", "The r²SCAN+rVV10 gap changes by −26 meV when squeezed and by +26 meV when stretched, so dE/d ln V is 1.30 eV and dE/dP is −68.8 meV per GPa.", "The least direct gap changes by −16 meV when squeezed and by +15 meV when stretched, so its dE/d ln V is 0.78 eV and its dE/dP is −41.2 meV per GPa.", "A slope of under 1 eV in the volume is within the method's error, so even its sign is unsure.", "The remaining notes are on the crystal's structure and ground state.", "Started from a learned potential's guess instead, DFT relaxes the crystal into another form, with space group C2/c and 16.40 Å³ per atom, which is 8 meV per atom lower.", "The crystal lies 8 meV per atom above another structure of this formula, one from the Materials Project in space group C2/c too but with its atoms arranged differently."]}, "run_times": {"this_property": ["r²SCAN+rVV10 relaxation in a fixed cell, 7 runs (48 atoms, 48 k-points): from 47 s (3 steps) to 3.0 min (8 steps) on 16 vCPUs (Intel Xeon), summing to 11 min.", "r²SCAN+rVV10 single point with band energies, 3 runs (48 atoms, 12 k-points, bands at 36 k-points): 31 to 39 s each on 16 vCPUs (Intel Xeon), summing to 1.8 min.", "Together these used 3.4 vCPU-hours."]}}